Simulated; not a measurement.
{"material": "ZrO2 with Lu on 12.5% of the cation sites and Nb on 12.5% of the cation sites, stress-free", "series": ["Fluorite oxides with 4 Lu on cation sites and 4 Nb on cation sites, in a cell of 32 formula units, stress-free: the host changes", "ZrO2 with 4 X on cation sites and 4 Nb on cation sites, in a cell of 32 formula units, stress-free: the element X changes", "ZrO2 with n Lu on cation sites and n Nb on cation sites, in a cell of 32 formula units, stress-free: the number n changes"], "method": "Plane-wave PAW DFT in our DFT code, with static nuclei, in a neutral periodic cell of 32 formula units, Zr24Lu4Nb4O64. Structures were searched with the learned potential PET-MAD, which also proposed the steps, and relaxed on r²SCAN+rVV10's forces at the k-point (¼, ¼, ¼). Values in r²SCAN, PBEsol and LDA are each relaxed again in that functional, on its own lattice, and HSE06's are single points on the r²SCAN+rVV10 structures. Energies, gaps and charges are taken on four k-points that include Γ, after a search for lower electronic states, which also tries spin in the main method, and in the others if the gap is narrow. A gap is between the last filled and the first empty level there, a defect's included. The smooth cutoff is centred at 570 eV, or 510 eV in HSE06. The cell's edges are free and its angles held, but for the monoclinic phase's own. The polar phase's long axis is a, its polar and spacer layers alternate along b, and its polar axis is c. Space groups are those of the pure oxides. Each phase was tested for a plateau by relaxing its atoms further, towards 0.001 eV/Å, and then its cell if they moved, and any fall of over 0.5 meV per formula unit was kept. The cations are in one fixed quasi-random arrangement. Coordinations are Hoppe's effective ones, with their weighted bond lengths. The search for the tetragonal phase leans against forms in which Hf and Zr lose their eighth bond, and of two searches for a sevenfold phase, one that keeps it whole is preferred to one that half collapses. Two cells' levels are lined up by the mean electrostatic potential at their O atoms. There is no vibrational, surface or interface energy.", "known_errors": ["The checks against measurements give mean differences, for r²SCAN+rVV10 unless another method is named. Our marks were set beforehand. A value's is in brackets, and changes between compositions or stresses have to be within 50% of their size, with 80% going the right way.", "The polar phase's lattice constants, against measured ones of HfO2 with Ce, Y or Zr and of ZrO2: 0.6% off on 16 values (mark 1%). This met our marks.", "The HSE06 gap, against a film of Hf0.5Zr0.5O2: 6% too high on 1 value (mark 10%). This met our marks.", "The tetragonal phase's energy over the monoclinic's at 0 K, against the heats of that change in hot HfO2 and ZrO2: 28% too high on 2 values (mark 30%); the change is 98% off. This missed our marks.", "Whether the dopants with which one lab found a high remanent polarisation (Y, La, Sr, Ba, Nd, Sm and Er) favour polar over monoclinic HfO2, at 6.25%, more than those with a low one (Al, Ga, In, Mg, Co and Ni): 42 of 42 pairs go the right way. This met our marks. The order within either group wasn't tested.", "Which way HfO2's phases move with more Y, Sr, Ba, Mg or Ce, against experiment: 5 of 6 go the right way. This met our marks. The wrong one is Mg's.", "Other dopants weren't checked, nor the effects of vacancies or strain.", "VASP's r²SCAN+rVV10 differs by 6% on 23 energies (of 36 meV per formula unit on average).", "In undoped crystals, on 33 energies (of 47 meV per formula unit on average), the differences from the RPA are 6% for r²SCAN+rVV10, 33% for r²SCAN, 13% for PBEsol, 35% for LDA and 50% for HSE06.", "A doped cell's stress-free phases are searched twice, the second time harder. So a lower form may remain.", "Another quasi-random arrangement of the dopants changed 84 energies between phases by 24% on average, and 28 meV per formula unit at most."], "energy_over_the_polar_phase_meV_per_formula_unit": {"monoclinic (P2₁/c)": {"r²SCAN+rVV10": -22.9, "r²SCAN": -38.0, "PBEsol": -41.8, "LDA": -30.0, "HSE06": -47.1, "methods_agree_on_the_sign": "yes"}, "antipolar orthorhombic (Pbca)": {"r²SCAN+rVV10": -12.9, "r²SCAN": -7.9, "PBEsol": -10.3, "LDA": -13.2, "HSE06": -4.5, "methods_agree_on_the_sign": "yes"}, "tetragonal (P4₂/nmc)": {"r²SCAN+rVV10": -7.9, "r²SCAN": -6.5, "PBEsol": -3.7, "LDA": -11.9, "HSE06": -8.8, "methods_agree_on_the_sign": "yes"}}, "lowest_of_these": {"r²SCAN+rVV10": "monoclinic", "r²SCAN": "monoclinic", "PBEsol": "monoclinic", "LDA": "monoclinic", "HSE06": "monoclinic"}, "r²SCAN+rVV10_over_the_polar_phase_in_two_other_quasi_random_arrangements_searched_once_meV_per_formula_unit": [{"monoclinic": -36.8, "antipolar": -13.3, "tetragonal": 11.0}, {"monoclinic": -31.4, "antipolar": -11.4, "tetragonal": 3.9}], "changes": {"from": "ZrO2, stress-free", "the monoclinic (P2₁/c) phase's energy over the polar phase's, in meV per formula unit": {"r²SCAN+rVV10": 11.3, "r²SCAN": 12.4, "PBEsol": 10.9, "LDA": 9.5, "HSE06": 15.6, "methods_agree_on_the_sign": "yes"}, "the antipolar orthorhombic (Pbca) phase's energy over the polar phase's, in meV per formula unit": {"r²SCAN+rVV10": 0.9, "r²SCAN": 2.1, "PBEsol": 0.9, "LDA": 0.0, "HSE06": 2.9, "methods_agree_on_the_sign": "too close to tell"}, "the tetragonal (P4₂/nmc) phase's energy over the polar phase's, in meV per formula unit": {"r²SCAN+rVV10": -34.7, "r²SCAN": -36.9, "PBEsol": -29.7, "LDA": -22.0, "HSE06": -40.5, "methods_agree_on_the_sign": "yes"}, "the polar phase's gap, in eV": {"r²SCAN+rVV10": -0.98, "r²SCAN": -0.94, "PBEsol": -0.84, "LDA": -0.9, "HSE06": -0.96, "methods_agree_on_the_sign": "yes"}, "the polar phase's last filled and first empty levels, in eV": {"HSE06": [0.1, -0.86]}}, "phases": {"polar orthorhombic (Pca2₁)": {"search": "PET-MAD relaxed 51 starts, of which 50 kept this phase, and r²SCAN+rVV10 refined 2.", "r²SCAN+rVV10": {"a_b_c_A": [5.271, 5.058, 5.086], "volume_per_cation_site_A3": 33.9, "by_element": {"Lu": {"coordination": 6.7, "bond_A": 2.227, "bader_charge_e": 2.22}, "Zr": {"coordination": 6.7, "bond_A": 2.144, "bader_charge_e": 2.69}, "Nb": {"coordination": 6.3, "bond_A": 2.036, "bader_charge_e": 2.88}, "O": {"coordination": 3.3, "bond_A": 2.133, "bader_charge_e": -1.33}}, "mean_anion_shifts_from_fluorite_A": {"tetragonal_along_a": 0.36, "polar_along_c": 0.286, "antipolar_along_c": 0.278}, "rms_shift_from_the_pure_phase_A": 0.08}, "r²SCAN": {"a_b_c_A": [5.29, 5.07, 5.101]}, "PBEsol": {"a_b_c_A": [5.258, 5.049, 5.075]}, "LDA": {"a_b_c_A": [5.211, 5.012, 5.032]}, "gap_eV": {"r²SCAN+rVV10": 3.42, "r²SCAN": 3.46, "PBEsol": 3.03, "LDA": 3.0, "HSE06": 4.56}}, "monoclinic (P2₁/c)": {"search": "PET-MAD relaxed 51 starts, of which 51 kept this phase, and r²SCAN+rVV10 refined 2.", "r²SCAN+rVV10": {"a_b_c_A": [5.278, 5.12, 5.233], "angles_deg": [90.0, 90.0, 99.0], "volume_per_cation_site_A3": 34.92, "by_element": {"Lu": {"coordination": 6.7, "bond_A": 2.217, "bader_charge_e": 2.21}, "Zr": {"coordination": 6.7, "bond_A": 2.141, "bader_charge_e": 2.68}, "Nb": {"coordination": 6.4, "bond_A": 2.042, "bader_charge_e": 2.87}, "O": {"coordination": 3.4, "bond_A": 2.134, "bader_charge_e": -1.32}}}, "r²SCAN": {"a_b_c_A": [5.331, 5.149, 5.223], "angles_deg": [90.0, 90.0, 99.3]}, "PBEsol": {"a_b_c_A": [5.293, 5.124, 5.211], "angles_deg": [90.0, 90.0, 99.5]}, "LDA": {"a_b_c_A": [5.229, 5.077, 5.182], "angles_deg": [90.0, 90.0, 99.4]}, "gap_eV": {"r²SCAN+rVV10": 3.25, "r²SCAN": 3.27, "PBEsol": 2.84, "LDA": 2.83, "HSE06": 4.36}, "last_filled_and_first_empty_levels'_shifts_from_the_polar_phase_eV": {"HSE06": [-0.02, -0.22]}}, "antipolar orthorhombic (Pbca)": {"search": "PET-MAD relaxed 51 starts, of which 51 kept this phase, and r²SCAN+rVV10 refined 2.", "r²SCAN+rVV10": {"a_b_c_A": [5.253, 5.028, 5.086], "volume_per_cation_site_A3": 33.58, "by_element": {"Lu": {"coordination": 6.8, "bond_A": 2.229, "bader_charge_e": 2.22}, "Zr": {"coordination": 6.8, "bond_A": 2.148, "bader_charge_e": 2.69}, "Nb": {"coordination": 6.6, "bond_A": 2.048, "bader_charge_e": 2.88}, "O": {"coordination": 3.4, "bond_A": 2.136, "bader_charge_e": -1.33}}}, "r²SCAN": {"a_b_c_A": [5.263, 5.041, 5.101]}, "PBEsol": {"a_b_c_A": [5.243, 5.019, 5.076]}, "LDA": {"a_b_c_A": [5.204, 4.981, 5.033]}, "gap_eV": {"r²SCAN+rVV10": 3.34, "r²SCAN": 3.34, "PBEsol": 2.94, "LDA": 2.94, "HSE06": 4.49}, "last_filled_and_first_empty_levels'_shifts_from_the_polar_phase_eV": {"HSE06": [-0.07, -0.15]}}, "tetragonal (P4₂/nmc)": {"search": "PET-MAD relaxed 51 starts, of which 51 kept this phase, and r²SCAN+rVV10 refined 2.", "r²SCAN+rVV10": {"a_b_c_A": [5.109, 5.189, 5.092], "volume_per_cation_site_A3": 33.75, "by_element": {"Lu": {"coordination": 7.7, "bond_A": 2.278, "bader_charge_e": 2.24}, "Zr": {"coordination": 6.8, "bond_A": 2.156, "bader_charge_e": 2.7}, "Nb": {"coordination": 4.3, "bond_A": 1.913, "bader_charge_e": 2.83}, "O": {"coordination": 3.1, "bond_A": 2.13, "bader_charge_e": -1.33}}, "rms_shift_from_the_pure_phase_A": 0.17, "share_of_Hf_and_Zr_with_eight_bonds_of_those_that_vacancies_allow": 1}, "r²SCAN": {"a_b_c_A": [5.12, 5.215, 5.103]}, "PBEsol": {"a_b_c_A": [5.099, 5.17, 5.081]}, "LDA": {"a_b_c_A": [5.061, 5.103, 5.04]}, "gap_eV": {"r²SCAN+rVV10": 3.54, "r²SCAN": 3.6, "PBEsol": 3.15, "LDA": 3.01, "HSE06": 4.77}, "last_filled_and_first_empty_levels'_shifts_from_the_polar_phase_eV": {"HSE06": [-0.1, 0.11]}}, "non-polar orthorhombic (Pbcn)": {"search": "PET-MAD relaxed 51 starts, of which 49 kept this phase, and r²SCAN+rVV10 refined 2.", "not_found": "In r²SCAN+rVV10 it relaxed to a structure nearer to the tetragonal phase. It ended 0.17 Å rms from the pure tetragonal phase, with 0 atoms over 0.7 Å from its sites, and 10% of the way to the monoclinic phase. That end lies at -7.9 meV per formula unit from the polar phase."}}, "r²SCAN+rVV10_structure_of_the_polar_phase": {"cell_A": [[10.542, 0.0, 0.0], [0.0, 10.116, 0.0], [0.0, 0.0, 10.171]], "fractional_positions": {"Lu": "0.0129 0.0076 0.0024; 0.4871 0.2421 0.2537; 0.5168 0.5053 0.5017; 0.7641 0.7447 0.9982", "Zr": "0.0170 0.0075 0.5011; 0.9876 0.2418 0.2528; 0.9892 0.2408 0.7525; 0.0134 0.5073 0.0016; 0.0151 0.5069 0.4994; 0.9832 0.7423 0.2507; 0.9819 0.7426 0.7499; 0.2357 0.0094 0.2471; 0.2347 0.0086 0.7505; 0.2644 0.2385 0.9977; 0.2692 0.2395 0.4988; 0.2334 0.5082 0.7540; 0.2651 0.7438 0.0000; 0.2638 0.7417 0.5013; 0.5164 0.0126 0.9997; 0.5150 0.0074 0.4960; 0.4839 0.2410 0.7484; 0.5147 0.5085 0.9999; 0.4860 0.7413 0.2507; 0.7360 0.0101 0.2485; 0.7372 0.0084 0.7535; 0.7639 0.2431 0.9991; 0.7650 0.2385 0.4973; 0.7654 0.7402 0.4972", "Nb": "0.2337 0.5093 0.2502; 0.4822 0.7421 0.7507; 0.7316 0.5104 0.2461; 0.7345 0.5085 0.7491", "O": "0.1350 0.1520 0.1297; 0.1177 0.1425 0.3761; 0.1348 0.1425 0.6254; 0.1224 0.1485 0.8726; 0.0677 0.4161 0.1886; 0.1860 0.4105 0.4207; 0.0671 0.4082 0.6782; 0.1826 0.4106 0.9321; 0.1409 0.6381 0.1298; 0.1145 0.6415 0.3754; 0.1363 0.6402 0.6256; 0.1128 0.6427 0.8779; 0.0731 0.9051 0.1865; 0.1854 0.9084 0.4331; 0.0694 0.9077 0.6781; 0.1908 0.9093 0.9280; 0.3781 0.1078 0.1223; 0.3666 0.0958 0.3775; 0.3848 0.1020 0.6264; 0.3695 0.1062 0.8736; 0.3111 0.3576 0.1827; 0.4329 0.3277 0.4436; 0.3170 0.3419 0.6831; 0.4333 0.3409 0.9337; 0.3840 0.6045 0.1279; 0.3561 0.6026 0.3718; 0.3905 0.6152 0.6338; 0.3641 0.6084 0.8768; 0.3218 0.8417 0.1757; 0.4351 0.8336 0.4316; 0.3196 0.8368 0.6858; 0.4388 0.8366 0.9204; 0.6364 0.1419 0.1223; 0.6229 0.1397 0.3785; 0.6341 0.1382 0.6269; 0.6150 0.1528 0.8756; 0.5764 0.4162 0.1771; 0.6902 0.4063 0.4143; 0.5753 0.4097 0.6921; 0.6883 0.4176 0.9255; 0.6353 0.6395 0.1298; 0.6215 0.6443 0.3721; 0.6420 0.6413 0.6336; 0.6064 0.6436 0.8687; 0.5682 0.9076 0.1773; 0.6823 0.9073 0.4303; 0.5625 0.8941 0.6804; 0.6798 0.9214 0.9259; 0.8801 0.1182 0.1301; 0.8689 0.1038 0.3773; 0.8864 0.1131 0.6260; 0.8618 0.1135 0.8727; 0.8171 0.3554 0.1836; 0.9363 0.3359 0.4361; 0.8141 0.3528 0.6839; 0.9371 0.3376 0.9363; 0.8830 0.6035 0.1275; 0.8623 0.5994 0.3712; 0.8813 0.6032 0.6231; 0.8618 0.5930 0.8666; 0.8230 0.8459 0.1847; 0.9356 0.8343 0.4336; 0.8164 0.8439 0.6746; 0.9336 0.8349 0.9182"}}, "run_times": ["one phase's search with PET-MAD, and its r²SCAN+rVV10 relaxations in our DFT code, 20 runs (96 atoms): 179 to 921 s each on 8 vCPUs (AMD EPYC).", "tighter r²SCAN+rVV10 relaxations of the phases in our DFT code, 12 runs (96 atoms): 52 to 353 s each on 8 vCPUs (AMD EPYC, Intel Xeon).", "r²SCAN+rVV10 single points in our DFT code, with a search for lower electronic states and Bader charges (96 atoms): 676 s on 16 vCPUs (Intel Xeon).", "the phases, bands and saddle relaxed again in r²SCAN, in our DFT code, with steps from PET-MAD (96 atoms): 2,254 s on 8 vCPUs (AMD EPYC).", "tighter r²SCAN relaxations of the phases in our DFT code (96 atoms): 283 s on 8 vCPUs (Intel Xeon).", "r²SCAN single points in our DFT code, with a search for lower electronic states (96 atoms): 365 s on 16 vCPUs (AMD EPYC).", "the phases, bands and saddle relaxed again in PBEsol, in our DFT code, with steps from PET-MAD (96 atoms): 1,013 s on 8 vCPUs (AMD EPYC).", "tighter PBEsol relaxations of the phases in our DFT code (96 atoms): 217 s on 8 vCPUs (AMD EPYC).", "PBEsol single points in our DFT code, with a search for lower electronic states (96 atoms): 116 s on 16 vCPUs (AMD EPYC).", "the phases, bands and saddle relaxed again in LDA, in our DFT code, with steps from PET-MAD (96 atoms): 2,671 s on 8 vCPUs (AMD EPYC).", "tighter LDA relaxations of the phases in our DFT code (96 atoms): 375 s on 8 vCPUs (Intel Xeon).", "LDA single points in our DFT code, with a search for lower electronic states (96 atoms): 52 s on 16 vCPUs (AMD EPYC).", "HSE06 single points in our DFT code, with a search for lower electronic states (96 atoms): 59 s on one H200.", "r²SCAN+rVV10 single points in our DFT code, with a search for lower electronic states, 3 runs (96 atoms): 86 to 277 s each on 16 vCPUs (AMD EPYC, Intel Xeon).", "HSE06 single points in our DFT code, with a search for lower electronic states (96 atoms): 88 s on one H100."]}